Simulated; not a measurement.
{"series": "Wet etching by HF, with 3 further water molecules: Ge–GeH₃, with H or OH on the centre", "what_changes": "the number of OH groups on the centre", "about": "These values are gathered from the members' own records, and the series may have further members that aren't given here. A pair of members is compared in the methods that have both. The methods disagree on it if two put it in opposite orders, each by more than any stated margin, and it's otherwise too close to tell if one is within that margin. Signs are counted likewise. A percentage is null where the mean size is within the margin. Agreement between methods doesn't show that they're right.", "quantities": [{"quantity": "the free-energy barrier at 25 °C, in kJ/mol, as the largest rise from the separate reactants, their complex or an intermediate", "methods_and_checks": ["Each cluster is a free molecule, whose name gives the bond that breaks after a dash, or as atoms 1 and 2 of its SMILES, and one step's rate isn't a film's etch rate. The functionals' values are def2-TZVPD single points by PySCF 2.15.1, in SMD water unless another continuum is named, on B3LYP-D4's structures, which a learned potential proposed, and with B3LYP-D4's vibrations. Any CCSD(T) is Psi4 1.11's DLPNO, with MP2's correction to the basis limit and ωB97M-V's solvation. The separate reactants are the cluster alone, and the etchant with its waters, each at 1 mol/L but for water, which is pure. Every method's barrier is along the path whose top is the lowest found by ωB97M-V, though it may start from a minimum beside that path, and every method's highest free energy is on that same path, which needn't be the lowest by the other methods. These calculations missed their check against measurements. ωB97M-V's barriers are 13 kJ/mol (17%) off on average for molecules in water, and order 49 of 53 clearly different pairs rightly, but its differences are about as far off as the measured ones are large. Against films' etch rates it's 27 kJ/mol (30%) off for Si, Ge and their compounds, and 44 (54%) too low for metals' oxides. It orders only 24 of 35 clear pairs of films rightly, and wrongly makes nitride faster than silica in dilute HF, and Ge slower than Si in H₂O₂."], "members": [{"member": "GeH₃–GeH₃", "note": "Direct. Its record lists a doubt.", "ωB97M-V": 156.2, "PBE0-D3(BJ)": 158.0, "r²SCAN-D4": 149.5, "LC-ωPBE-D3(BJ)": 167.4, "CCSD(T)": 171.9, "ωB97M-V in C-PCM": 165.8}, {"member": "GeH₂(OH)–GeH₃", "note": "Associative.", "ωB97M-V": 140.8, "PBE0-D3(BJ)": 139.5, "r²SCAN-D4": 134.3, "LC-ωPBE-D3(BJ)": 158.6, "ωB97M-V in C-PCM": 162.3}, {"member": "GeH(OH)₂–GeH₃", "note": "Associative.", "ωB97M-V": 141.5, "PBE0-D3(BJ)": 139.6, "r²SCAN-D4": 133.4, "LC-ωPBE-D3(BJ)": 159.9, "ωB97M-V in C-PCM": 147.7}, {"member": "Ge(OH)₃–GeH₃", "note": "Associative.", "ωB97M-V": 155.8, "PBE0-D3(BJ)": 151.9, "r²SCAN-D4": 145.8, "LC-ωPBE-D3(BJ)": 171.1, "ωB97M-V in C-PCM": 162.5}], "agreement": {"margin": 4.0, "all methods": {"on_each_member's_sign": {"agree": 4, "disagree": 0}, "on_each_pair's_order": {"agree": 2, "disagree": 0, "too_close_to_tell": 4}}, "PBE0-D3(BJ) against ωB97M-V": {"on_each_member's_sign": {"agree": 4, "disagree": 0}, "on_each_pair's_order": {"agree": 4, "disagree": 0, "too_close_to_tell": 2}, "mean_difference": -1.33, "mean_absolute_difference_as_percent_of_the_mean_size": 1.5, "mean_absolute_difference_in_changes_between_members_as_percent_of_their_mean_size": 29.3}, "r²SCAN-D4 against ωB97M-V": {"on_each_member's_sign": {"agree": 4, "disagree": 0}, "on_each_pair's_order": {"agree": 4, "disagree": 0, "too_close_to_tell": 2}, "mean_difference": -7.82, "mean_absolute_difference_as_percent_of_the_mean_size": 5.3, "mean_absolute_difference_in_changes_between_members_as_percent_of_their_mean_size": 19.7}, "LC-ωPBE-D3(BJ) against ωB97M-V": {"on_each_member's_sign": {"agree": 4, "disagree": 0}, "on_each_pair's_order": {"agree": 4, "disagree": 0, "too_close_to_tell": 2}, "mean_difference": 15.7, "mean_absolute_difference_as_percent_of_the_mean_size": 10.6, "mean_absolute_difference_in_changes_between_members_as_percent_of_their_mean_size": 39.8}, "ωB97M-V in C-PCM against ωB97M-V": {"on_each_member's_sign": {"agree": 4, "disagree": 0}, "on_each_pair's_order": {"agree": 2, "disagree": 0, "too_close_to_tell": 4}, "mean_difference": 11.0, "mean_absolute_difference_as_percent_of_the_mean_size": 7.4, "mean_absolute_difference_in_changes_between_members_as_percent_of_their_mean_size": 80.7}}}, {"quantity": "the path's highest free energy above the separate reactants at 25 °C, in kJ/mol", "methods_and_checks": ["Each cluster is a free molecule, whose name gives the bond that breaks after a dash, or as atoms 1 and 2 of its SMILES, and one step's rate isn't a film's etch rate. The functionals' values are def2-TZVPD single points by PySCF 2.15.1, in SMD water unless another continuum is named, on B3LYP-D4's structures, which a learned potential proposed, and with B3LYP-D4's vibrations. Any CCSD(T) is Psi4 1.11's DLPNO, with MP2's correction to the basis limit and ωB97M-V's solvation. The separate reactants are the cluster alone, and the etchant with its waters, each at 1 mol/L but for water, which is pure. Every method's barrier is along the path whose top is the lowest found by ωB97M-V, though it may start from a minimum beside that path, and every method's highest free energy is on that same path, which needn't be the lowest by the other methods. These calculations missed their check against measurements. ωB97M-V's barriers are 13 kJ/mol (17%) off on average for molecules in water, and order 49 of 53 clearly different pairs rightly, but its differences are about as far off as the measured ones are large. Against films' etch rates it's 27 kJ/mol (30%) off for Si, Ge and their compounds, and 44 (54%) too low for metals' oxides. It orders only 24 of 35 clear pairs of films rightly, and wrongly makes nitride faster than silica in dilute HF, and Ge slower than Si in H₂O₂."], "members": [{"member": "GeH₃–GeH₃", "ωB97M-V": 156.2, "PBE0-D3(BJ)": 158.0, "r²SCAN-D4": 149.5, "LC-ωPBE-D3(BJ)": 167.4, "CCSD(T)": 171.9, "ωB97M-V in C-PCM": 165.8}, {"member": "GeH₂(OH)–GeH₃", "ωB97M-V": 140.8, "PBE0-D3(BJ)": 139.5, "r²SCAN-D4": 134.3, "LC-ωPBE-D3(BJ)": 158.6, "ωB97M-V in C-PCM": 162.3}, {"member": "GeH(OH)₂–GeH₃", "ωB97M-V": 141.5, "PBE0-D3(BJ)": 139.6, "r²SCAN-D4": 133.4, "LC-ωPBE-D3(BJ)": 159.9, "ωB97M-V in C-PCM": 147.7}, {"member": "Ge(OH)₃–GeH₃", "ωB97M-V": 155.8, "PBE0-D3(BJ)": 151.9, "r²SCAN-D4": 145.8, "LC-ωPBE-D3(BJ)": 171.1, "ωB97M-V in C-PCM": 162.5}], "agreement": {"margin": 4.0, "all methods": {"on_each_member's_sign": {"agree": 4, "disagree": 0}, "on_each_pair's_order": {"agree": 2, "disagree": 0, "too_close_to_tell": 4}}, "PBE0-D3(BJ) against ωB97M-V": {"on_each_member's_sign": {"agree": 4, "disagree": 0}, "on_each_pair's_order": {"agree": 4, "disagree": 0, "too_close_to_tell": 2}, "mean_difference": -1.33, "mean_absolute_difference_as_percent_of_the_mean_size": 1.5, "mean_absolute_difference_in_changes_between_members_as_percent_of_their_mean_size": 29.3}, "r²SCAN-D4 against ωB97M-V": {"on_each_member's_sign": {"agree": 4, "disagree": 0}, "on_each_pair's_order": {"agree": 4, "disagree": 0, "too_close_to_tell": 2}, "mean_difference": -7.82, "mean_absolute_difference_as_percent_of_the_mean_size": 5.3, "mean_absolute_difference_in_changes_between_members_as_percent_of_their_mean_size": 19.7}, "LC-ωPBE-D3(BJ) against ωB97M-V": {"on_each_member's_sign": {"agree": 4, "disagree": 0}, "on_each_pair's_order": {"agree": 4, "disagree": 0, "too_close_to_tell": 2}, "mean_difference": 15.7, "mean_absolute_difference_as_percent_of_the_mean_size": 10.6, "mean_absolute_difference_in_changes_between_members_as_percent_of_their_mean_size": 39.8}, "ωB97M-V in C-PCM against ωB97M-V": {"on_each_member's_sign": {"agree": 4, "disagree": 0}, "on_each_pair's_order": {"agree": 2, "disagree": 0, "too_close_to_tell": 4}, "mean_difference": 11.0, "mean_absolute_difference_as_percent_of_the_mean_size": 7.4, "mean_absolute_difference_in_changes_between_members_as_percent_of_their_mean_size": 80.7}}}, {"quantity": "the free energy of the whole reaction with the neutral reagent, between separate molecules with no explicit water at 25 °C, in kJ/mol", "methods_and_checks": ["Each cluster is a free molecule, whose name gives the bond that breaks after a dash, or as atoms 1 and 2 of its SMILES, and one step's rate isn't a film's etch rate. The functionals' values are def2-TZVPD single points by PySCF 2.15.1, in SMD water unless another continuum is named, on B3LYP-D4's structures, which a learned potential proposed, and with B3LYP-D4's vibrations. Any CCSD(T) is Psi4 1.11's DLPNO, with MP2's correction to the basis limit and ωB97M-V's solvation. The separate reactants are the cluster alone, and the etchant with its waters, each at 1 mol/L but for water, which is pure.", "Against eight measured equilibria, ωB97M-V's net reactions are 28 kJ/mol (109%) too favourable for the four in which HF replaces a borate's OH, and 6 (47%) off on average for the rest.", "Against the NBS tables (Wagman et al., J. Phys. Chem. Ref. Data 11, Suppl. 2, 1982), ωB97M-V in SMD hydrates a lone HF 14 kJ/mol (43%) too weakly, and a water 4 kJ/mol (16%) too strongly, which by itself makes the side with HF too high."], "members": [{"member": "GeH₃–GeH₃", "ωB97M-V": -28.0, "PBE0-D3(BJ)": -13.9, "r²SCAN-D4": -25.4, "LC-ωPBE-D3(BJ)": -24.0, "CCSD(T)": -18.4, "ωB97M-V in C-PCM": -23.3}, {"member": "GeH₂(OH)–GeH₃", "ωB97M-V": -50.5, "PBE0-D3(BJ)": -36.7, "r²SCAN-D4": -49.8, "LC-ωPBE-D3(BJ)": -46.8, "CCSD(T)": -41.9, "ωB97M-V in C-PCM": -48.2}, {"member": "GeH(OH)₂–GeH₃", "ωB97M-V": -50.1, "PBE0-D3(BJ)": -37.2, "r²SCAN-D4": -51.2, "LC-ωPBE-D3(BJ)": -47.0, "CCSD(T)": -43.2, "ωB97M-V in C-PCM": -51.4}, {"member": "Ge(OH)₃–GeH₃", "ωB97M-V": -31.4, "PBE0-D3(BJ)": -20.1, "r²SCAN-D4": -33.6, "LC-ωPBE-D3(BJ)": -30.4, "CCSD(T)": -25.2, "ωB97M-V in C-PCM": -37.9}], "agreement": {"margin": 4.0, "all methods": {"on_each_member's_sign": {"agree": 4, "disagree": 0}, "on_each_pair's_order": {"agree": 4, "disagree": 0, "too_close_to_tell": 2}}, "PBE0-D3(BJ) against ωB97M-V": {"on_each_member's_sign": {"agree": 4, "disagree": 0}, "on_each_pair's_order": {"agree": 4, "disagree": 0, "too_close_to_tell": 2}, "mean_difference": 13.0, "mean_absolute_difference_as_percent_of_the_mean_size": 32.6, "mean_absolute_difference_in_changes_between_members_as_percent_of_their_mean_size": 10.8}, "r²SCAN-D4 against ωB97M-V": {"on_each_member's_sign": {"agree": 4, "disagree": 0}, "on_each_pair's_order": {"agree": 4, "disagree": 0, "too_close_to_tell": 2}, "mean_difference": 0.0, "mean_absolute_difference_as_percent_of_the_mean_size": 4.1, "mean_absolute_difference_in_changes_between_members_as_percent_of_their_mean_size": 18.8}, "LC-ωPBE-D3(BJ) against ωB97M-V": {"on_each_member's_sign": {"agree": 4, "disagree": 0}, "on_each_pair's_order": {"agree": 4, "disagree": 0, "too_close_to_tell": 2}, "mean_difference": 2.95, "mean_absolute_difference_as_percent_of_the_mean_size": 7.4, "mean_absolute_difference_in_changes_between_members_as_percent_of_their_mean_size": 11.1}, "CCSD(T) against ωB97M-V": {"on_each_member's_sign": {"agree": 4, "disagree": 0}, "on_each_pair's_order": {"agree": 4, "disagree": 0, "too_close_to_tell": 2}, "mean_difference": 7.83, "mean_absolute_difference_as_percent_of_the_mean_size": 19.6, "mean_absolute_difference_in_changes_between_members_as_percent_of_their_mean_size": 13.8}, "ωB97M-V in C-PCM against ωB97M-V": {"on_each_member's_sign": {"agree": 4, "disagree": 0}, "on_each_pair's_order": {"agree": 4, "disagree": 0, "too_close_to_tell": 2}, "mean_difference": -0.2, "mean_absolute_difference_as_percent_of_the_mean_size": 9.2, "mean_absolute_difference_in_changes_between_members_as_percent_of_their_mean_size": 43.2}}}]}